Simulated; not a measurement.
{"formula": "InAl3P4", "space_group": "P-43m", "property": "core-level binding energy in X-ray photoemission", "of": {"line": "In 3d5/2"}, "method": {"name": "HSE06 without the valence electrons' spin–orbit coupling, with a core electron taken out of one atom in a supercell of 32 atoms, and the valence electrons relaxed (ΔSCF)", "program": "dft", "known_error": "In our tests without moments, this calculation in HSE06 put 15 measured lines of elements past Ti too low by 0.4 to 2.8 eV, so only differences between one element's crystals should be set against measurements."}, "notes": ["The hole leaves the supercell charged. The DFT code adds 0.30 eV for its periodic images, with the electrons' permittivity of 7.8 that it gives in r²SCAN.", "Counted from the valence band's top, an energy tells as much of that top as of the atom's charge, and a spectrum that is counted from the Fermi level would lie higher.", "The energies are the calculation's own, with no measured line to set their scale. In the supercell, the DFT code's search for a lower state of the electrons was off. Satellites, vibrations and surfaces are left out.", "The remaining notes are on the crystal's structure and ground state.", "The gap in r²SCAN is typically 20 to 30% too narrow, by our tests."], "structure": {"cell": {"a": 5.58}, "sites": [["In", "1a", 0, 0, 0], ["Al", "3c", 0, 0.5, 0.5], ["P", "4e", 0.261, 0.261, 0.261]], "relaxed_in": "r²SCAN", "starting_structure": "an ordered model of a disordered alloy, made by putting other elements into a structure from the Materials Project or the Crystallography Open Database and relaxing it with the learned potential PET-OMat"}, "values": {"binding_energy_from_the_valence_band_top_eV": 440.75, "counted_from": "the valence band's top"}, "ground_state": {"method": "r²SCAN", "program": "dft", "energy_above_hull_meV_per_atom": 12, "magnetic_order": "none"}, "notes_on_the_results": {"notes": ["The same calculation in plain r²SCAN gives 443.38 eV. Part of that difference is the core's own, and alike in all of the element's crystals."]}, "run_times": {"this_property": ["HSE06 single point (8 atoms, 32 k-points): 7 s on 16 vCPUs (AMD EPYC).", "r²SCAN DFPT permittivity and Born charges with their ground state (8 atoms, 108 k-points, further k-points of its own for the field's response): 14 s on 4 vCPUs (AMD EPYC).", "pydefect, image-charge correction: 2 s on 4 vCPUs (AMD EPYC).", "HSE06 ΔSCF core-level binding energy from a ground state and a spin-polarised core-hole run (32 atoms, 2×2×2 k-mesh): 2.6 min on 16 vCPUs (AMD EPYC).", "r²SCAN single point (8 atoms, 32 k-points): 4 s on 4 vCPUs (AMD EPYC).", "r²SCAN ΔSCF core-level binding energy from a ground state and a spin-polarised core-hole run (32 atoms, 2×2×2 k-mesh): 18 s on 16 vCPUs (AMD EPYC).", "Together these used 50 vCPU-minutes."]}}